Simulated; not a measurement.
{"formula": "WHCl6", "space_group": "P-1", "property": "effective masses", "method": {"name": "r²SCAN+U+rVV10 without spin–orbit coupling or phonons, as the bare bands' conductivity masses, averaged over each edge's carriers at 300 K", "program": "The DFT code and BoltzTraP2 26.3.1"}, "notes": ["A carrier's mass is the harmonic mean over directions.", "The distance to the next band is the least at one k-point, among the states within 0.1 eV of the edge.", "Spin–orbit coupling on its heavy atoms can change the masses markedly.", "The moments are held in their order, which a real crystal may have lost at 300 K. Another order, even of nearly the same energy, can halve or double a heavy mass.", "These masses can depend strongly on the U, and with the same U two codes differed by a quarter in one of our tests. Real carriers in such a crystal may hop as small polarons, which are left out.", "The remaining notes are on the crystal's structure and ground state.", "The magnetic orders were compared without spin–orbit coupling, which is strong on W, and can change which is lowest.", "r²SCAN+U+rVV10 can choose the wrong magnetic order, or give one to a crystal that really has none.", "A U can give moments to a compound with one d electron that really has none, as it does the metal SrVO₃, and VO₂, whose ions really pair."], "caution": "Some of these results are doubtful; see the notes after them.", "structure": {"cell": {"a": 6.424, "b": 6.111, "c": 6.231, "alpha": 60.74, "beta": 62.11, "gamma": 64.76}, "sites": [["W", "1a", 0, 0, 0], ["H", "1d", 0.5, 0, 0], ["Cl", "2i", 0.2367, 0.2434, 0.609], ["Cl", "2i", 0.2355, 0.6297, 0.9128], ["Cl", "2i", 0.2615, 0.9297, 0.2219]], "relaxed_in": "r²SCAN+U+rVV10 (U = 3 eV on W)", "starting_structure": "a calculated one from the Alexandria database"}, "values": {"electron_mass_mₑ": 3.3, "electron_masses_by_direction_mₑ": {"at 3° from [1−10]": 1.4, "at 13° from the normal to the ab plane": 9.6, "at 7° from [111]": 13}, "electron_density_of_states_mass_mₑ": 3.4, "effective_density_of_conduction_states_at_300_K_per_cm3": 1.6e+20, "distance_to_the_next_conduction_band_of_its_spin_eV": 0.17, "hole_mass_mₑ": 6.9, "hole_masses_by_direction_mₑ": {"at 3° from the normal to the bc plane": 4.5, "at 20° from the normal to the ac plane": 7.7, "at 16° from c": 12}, "hole_density_of_states_mass_mₑ": 6.7, "effective_density_of_valence_states_at_300_K_per_cm3": 4.4e+20, "distance_to_the_next_valence_band_of_its_spin_eV": 0.66}, "ground_state": {"method": "r²SCAN+U+rVV10", "program": "dft", "energy_above_hull_meV_per_atom": 33, "magnetic_order": "antiferromagnetic"}, "notes_on_the_results": {"notes": ["The magnetic cell is twice as large as the crystal's primitive cell. That folds the bands, so the next band can be the same one, brought from another wavevector.", "The remaining notes are on the crystal's structure and ground state.", "The gap in r²SCAN+U+rVV10 may be too narrow, but a U on Mo or W can also open a gap in a crystal that is really a metal."], "on_the_method": {"known_error": "We have no test on magnets or on bands as narrow as its electrons' and holes', whose masses depend strongly on the functional and the U, and whose real carriers often hop as small polarons."}}, "run_times": {"this_property": ["r²SCAN+U+rVV10 single point with band energies, 6 runs (16 atoms, 108 k-points, spin-polarised): from 27 s (bands at 1 k-point) to 78 s (bands at 320 k-points) on 16 vCPUs (Intel Xeon), summing to 4.4 min.", "BoltzTraP2, band interpolation and Boltzmann transport (16 atoms, 6 bands, 394 irreducible k-points): 10 s on 4 vCPUs (AMD EPYC).", "Together these used 71 vCPU-minutes."]}}